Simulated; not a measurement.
{"formula": "InAlAs2", "space_group": "P-4m2", "property": "point defect", "of": {"defect": "Sn on In's site"}, "method": {"name": "HSE06 supercell at one k-point, with the atoms held where r²SCAN+rVV10 left them after a search in PBEsol, and corrected for its size", "program": "VASP 6.6.1, with our DFT code for the band gap and the permittivities, and pydefect 0.10.1 for the correction", "known_error": "Twenty donors' levels were 0.13 eV from measured ones on average, but the eight deeper than 0.1 eV were 0.3 off and the worst 1.2."}, "notes": ["Charges from +1 to −1 were calculated, in a supercell of 48 atoms whose images lie 11.0 Å apart. There, at one mean-value k-point, away from Γ, VASP relaxed eleven defect structures with PBEsol, and then, with r²SCAN+rVV10, the best at each charge that the defect held. A relaxation stops, often at its first step in the second functional, once it is predicted to gain under 4 meV more in the first or 8 meV in the second, and that gain is counted. One that runs out of steps may have up to 50 meV left. The size correction (after Kumagai and Oba) uses a static permittivity of 12.1 to 12.3 by axis.", "Only the nearest neighbours are listed, so longer bonds may be left out.", "A shallow level's depth isn't the hybrid's own, since the model takes its mass and permittivity from the study in r²SCAN.", "The remaining notes are on the crystal's structure and ground state.", "The gap in r²SCAN+rVV10 is typically 20 to 30% too narrow, by our tests."], "caution": "The crystal's structure or ground state is in some doubt; see the notes after the results.", "structure": {"cell": {"a": 4.144, "c": 5.875}, "sites": [["In", "1a", 0, 0, 0], ["Al", "1c", 0.5, 0.5, 0.5], ["As", "2g", 0, 0.5, 0.2714]], "relaxed_in": "r²SCAN+rVV10", "starting_structure": "a calculated one, made by putting other elements into a structure from the Materials Project or the Crystallography Open Database and relaxing it with the learned potential PET-OMat"}, "values": {"host_band_gap_eV": 1.53, "stable_charges": [1, 0], "transition_levels": [{"charges": "+1/0", "above_valence_band_eV": 1.53, "below_conduction_band_eV": 0.0, "kind": "shallow donor"}]}, "ground_state": {"method": "r²SCAN+rVV10", "program": "our DFT code", "energy_above_hull_meV_per_atom": 12, "magnetic_order": "none"}, "notes_on_the_results": {"notes": ["VASP then ran HSE06 on three of the defect's structures and on the perfect cell, with the atoms held. Those are the states that were stable in r²SCAN or might become so, and the hybrid hasn't tested any other charge. The valence-band top is the perfect cell's highest level, moved by r²SCAN's step from its k-point to the true top, and the gap of 1.5 eV is HSE06's by our DFT code.", "As the Fermi level rises through the gap, the defect's charge goes from +1 to 0. (+1/0) is shallow: no deeper state of its electron was found, and a hydrogen-like model with a calculated band mass of 0.11 free-electron masses binds it by under 0.01 eV. No negative state was found to be stable in the gap (though the crossing (+1/−1) lies only 0.35 eV inside the conduction band).", "Counting from the valence-band top, the study from r²SCAN+rVV10's energies, in the same gap, has (+1/0) shallow, under 0.01 eV from the conduction-band bottom by a hydrogen-like model.", "At a charge of +1, it has 4 As at 2.61 Å, where In had 4 As at 2.61 Å.", "The remaining notes are on the crystal's structure and ground state.", "Another structure of this formula, one from Alexandria in space group I-42d, lies 12 meV per atom below the crystal."]}, "run_times": {"this_property": ["Our DFT code, r²SCAN single point, 2 runs (4 atoms): 4 s (96 k-points) and 5 s (392 k-points) on 4 vCPUs (AMD EPYC).", "Our DFT code, r²SCAN single point with band energies, 3 runs (4 atoms): from 3 s (96 k-points, bands at 14 k-points) to 5 s (96 k-points, bands at 78 k-points) on 4 vCPUs (AMD EPYC), summing to 12 s.", "Our DFT code, HSE06 single point with band energies (4 atoms, 245 k-points, bands at 4 k-points): 38 s on 16 vCPUs (AMD EPYC).", "Our DFT code, r²SCAN DFPT Γ-point phonons, permittivity and Born charges with their ground state (4 atoms, 216 k-points, 1,000-point k-mesh for the density and further k-points of its own for the field's response): 79 s on 4 vCPUs (Intel Xeon 6975P-C).", "pydefect, finite-size charge corrections, 13 runs: 2 to 4 s each on 4 vCPUs (AMD EPYC), summing to 38 s.", "Its runs, timed or not, include those on the perfect crystal, and the semilocal search for the defect's structures."]}}